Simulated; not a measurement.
{"formula": "Fe2As3S", "space_group": "Pm", "property": "magnetocrystalline anisotropy and orbital moments", "method": {"name": "r²SCAN with spin–orbit coupling, in the projected form, by second variation, summed by tetrahedra, without the spins' canting", "program": "dft", "known_error": "On 20 ferromagnetic metals in our tests, given their measured structures and orders, it had the measured easy direction for 16 and the anisotropy constant within a factor of two for 10, but another order can reverse its sign. r²SCAN has no unique form for spins that can tilt. On 60 random magnets with small cells, in the DFT code but with smearing, older PAW data and coarser k-meshes, the spin–orbit part in its multicollinear form, which we trust less, differed from the projected form's by a median of 21%, and had the other sign for 6."}, "notes": ["The anisotropy is for 0 K, and includes the dipolar energy. We haven't tested the orbital moments against measurements.", "The remaining notes are on the crystal's structure and ground state.", "r²SCAN can give a metal moments that are too large, or that the real one lacks, and can choose the wrong order."], "structure": {"cell": {"a": 5.038, "b": 3.057, "c": 5.84, "beta": 91.27}, "sites": [["Fe", "1a", 0, 0, 0], ["Fe", "1b", 0.4765, 0.5, 0.4826], ["As", "1a", 0.1668, 0, 0.6281], ["As", "1a", 0.7989, 0, 0.3564], ["As", "1b", 0.6709, 0.5, 0.8546], ["S", "1b", 0.2989, 0.5, 0.1247]], "relaxed_in": "r²SCAN", "starting_structure": "a calculated one from the Open Quantum Materials Database"}, "values": {"anisotropy_constant_MJ_per_m3": 0.038, "anisotropy_energy_meV_per_magnetic_atom": 0.011, "easy_axis": "[0.40 0 1]", "hard_axis": "[1 0 −0.28]", "direction_is_clear_of_the_k_point_error": false, "orbital_moments_μB": {"spins along [0.40 0 1]": {"Fe1": 0.024, "Fe2": 0.026, "S": 0.002}, "spins along b": {"Fe1": 0.022, "Fe2": 0.02, "S": 0.0}}}, "ground_state": {"method": "r²SCAN", "program": "dft", "energy_above_hull_meV_per_atom": 26, "magnetic_order": "ferrimagnetic"}, "notes_on_the_results": {"notes": ["In the calculated order, spins are parallel out to 3.06 Å, and opposed in all of the Fe1–Fe2 pairs at 3.97 Å and in all at 4.19 Å. An element's sites are numbered as they come in the structure. The real crystal's pattern can be another.", "Spin–orbit coupling is added to the collinear state by second variation. In r²SCAN the spin moments within atomic spheres are Fe1 1.09, Fe2 −1.03 μB.", "The easiest direction comes out as [0.40 0 1]. Spins along b cost 0.0108 meV per magnetic atom more, and along [1 0 −0.28], the hardest, 0.0939. The barrier between the first two is K = 0.038 MJ/m³, to within about 0.045 from the k-points and how they are summed. K is too near its error, so which direction is easier isn't settled.", "In meV per magnetic atom, the energy along b less that along [0.40 0 1] is made of +0.0186 from spin–orbit coupling in second variation with smearing, +0.0010 from removing the smearing and −0.0088 from the dipolar fields between the atoms (without a sample's shape). Half the change in each element's spin–orbit energy is Fe +0.0193, As −0.0015, S −0.0004. That splits what two elements cause together equally between them, and would add up to the first part if second order were exact.", "Orbital moments are means over a site's atoms, projected on orthogonalised (Löwdin) atomic orbitals, in second variation, and positive where parallel to the atom's spin.", "The dipolar part is summed over the spin density of the run without spin–orbit coupling. It leaves out each atom's field on itself, taking an atom to be all the points that lie nearest to it. With touching spheres as the atoms, it would be −0.0095 meV per magnetic atom, in place of −0.0088.", "In its projected form, r²SCAN sees the spin density only along the direction that is being tested, so a tilt of the spins away from that direction has no exchange field. Symmetry lets the spins cant when they lie along some of these directions. The projected form leaves out the energy of that canting, which can exceed the whole anisotropy, and reverse its sign.", "The finest k-mesh has 3,456 points. The directions' energies are summed on it by tetrahedra, which have no smearing but converge more slowly with the k-mesh. The density, the spin and orbital moments and the elements' shares have a Gaussian smearing of 0.1 eV. The PAW data and the cutoff, of 561 eV, are the defaults of the DFT code."]}, "run_times": {"this_property": ["r²SCAN single point (6 atoms, 432 k-points, spin-polarised): 30 s on 4 vCPUs (Intel Xeon).", "NumPy and SciPy, dipolar sum over the spin density: 2 s on 4 vCPUs (Intel Xeon).", "r²SCAN single point with force-theorem magnetic anisotropy, continued from the converged state (6 atoms, 432 k-points, 3,456-point k-mesh for the non-self-consistent bands, spin-polarised): 4.6 min on 4 vCPUs (Intel Xeon).", "Together these used 20 vCPU-minutes."]}}